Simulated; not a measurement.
{"formula": "CeNi9Ge4", "space_group": "I4/mcm", "property": "Bader charges", "method": {"name": "r²SCAN, with Bader's analysis of the density", "program": "our DFT code", "known_error": "In our tests on over 100 crystals, our DFT code's and VASP's mean charges of an element differed by 0.01 e in the median, and by about 0.3 e at most, in perchlorates, where our DFT code's match a calculation with all the electrons."}, "notes": ["A Bader charge is not an oxidation state: in a salt it's usually smaller, and in an alloy it also counts how the atoms share the space.", "Our own script averages the atoms' charges, and gives any maximum of the density on a bond between two like atoms of a non-metal or metalloid to those atoms.", "Electrons between the atoms, as in an electride, count as an atom's unless the density has a maximum there.", "The remaining notes are on the crystal's structure and ground state.", "r²SCAN leaves the 4f electron of trivalent Ce at the Fermi level, which can make an insulator a metal. A partly filled 4f shell has several states in r²SCAN, and a calculation can end in one that is up to 0.1 eV per atom above the lowest.", "r²SCAN can give a metal moments that are too large, or that the real one lacks, and can choose the wrong order."], "caution": "The crystal's structure or ground state is in some doubt; see the notes after the results.", "structure": {"cell": {"a": 7.895, "c": 11.656}, "sites": [["Ce", "4a", 0, 0, 0.25], ["Ni", "4d", 0, 0.5, 0], ["Ni", "16k", 0.0671, 0.2048, 0], ["Ni", "16l", 0.1243, 0.6243, 0.3184], ["Ge", "16l", 0.1738, 0.6738, 0.1214]], "relaxed_in": "r²SCAN", "starting_structure": "a calculated one from the Materials Project"}, "values": {"mean_charges_e": {"Ce": 1.61, "Ni": -0.18, "Ge": 0.0}, "mean_basin_volumes_Å3": {"Ce": 19.6, "Ni": 11.8, "Ge": 14.0}}, "ground_state": {"method": "r²SCAN", "program": "our DFT code", "energy_above_hull_meV_per_atom": 13, "magnetic_order": "antiferromagnetic", "kind_of_order_is_decided_in_this_method": false}, "notes_on_the_results": {"notes": ["The remaining notes are on the crystal's structure and ground state.", "The magnetic order is undecided, since the lowest states are too close to rank with confidence."]}, "run_times": {"this_property": ["Our DFT code, r²SCAN single point with Bader charges (56 atoms, 150 k-points, spin-polarised): 24 min on 16 vCPUs (Intel Xeon)."]}}